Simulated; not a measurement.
{"formula": "MnIn2F4", "space_group": "I4/mmm", "property": "band gap", "method": {"name": "HSE06, without phonons or spin–orbit coupling", "program": "dft", "known_error": "We have no test on such magnets, and in our tests on 44 magnetic insulators of 3d metals HSE06 missed the measured gap by 0.7 eV on average."}, "notes": ["Whether the gap is direct is judged in the zone of the magnetic cell, which is twice as large as the crystal's primitive cell and folds its bands.", "Excitations within a partly filled d shell can absorb light far below this gap.", "HSE06 with spin–orbit coupling isn't set up here for magnets.", "Spin–orbit coupling, which is left out, may change this gap.", "The remaining notes are on the crystal's structure and ground state.", "r²SCAN+U can choose the wrong magnetic order, or give one to a crystal that really has none."], "values": {"band_gap_eV": 3.11, "gap_type": "indirect", "least_direct_gap_eV": 3.18, "band_gap_with_spin_orbit_eV": null, "sizes_of_the_largest_moments_within_atomic_spheres_μB": {"Mn": 4.25}}, "structure": {"cell": {"a": 4.216, "c": 13.599}, "sites": [["Mn", "2a", 0, 0, 0], ["In", "4e", 0, 0, 0.3468], ["F", "4c", 0, 0.5, 0], ["F", "4e", 0, 0, 0.1556]], "relaxed_in": "r²SCAN+U (U = 1.7 eV on Mn)", "starting_structure": "a calculated one from the Alexandria database"}, "ground_state": {"method": "r²SCAN+U", "program": "dft", "energy_above_hull_meV_per_atom": 126, "band_gap_eV": 2.34, "magnetic_order": "antiferromagnetic"}, "run_times": {"this_property": ["HSE06 single point with band energies (14 atoms, 36 k-points, bands at 4 k-points, spin-polarised): 32 s on 16 vCPUs (AMD EPYC)."]}}